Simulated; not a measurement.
{"material": "amorphous Ga₅₉Sn₄₁ oxide", "nominal_atomic_percent": {"Ga": 21.81, "O": 63.03, "Sn": 15.16}, "how_its_cells_were_made": "The learned potential PET-MAD-S 1.6 cooled 6 melts of about 100 atoms (starting temperature 3300 to 3600 K) at 73 to 78 K/ps, with its pressure corrected to DFT's, to 45% of their starting temperature, and then to 300 K in a few ps. VASP, in r²SCAN+rVV10 without spin, then relaxed each glass's atoms and volume at 0 K. Springs kept the hot anions from pairing. So fast a quench leaves more disorder than a real glass has, and the composition may really crystallise or unmix.", "cell": "Number 1 of 6. One cell's values scatter about the glass's.", "atoms_in_the_cell": {"Ga": 22, "O": 63, "Sn": 15}, "structure": {"method": "A learned potential's quench, last relaxed in r²SCAN+rVV10 by our DFT code.", "cubic_cell_side_angstrom": 10.636, "positions_angstrom": {"Ga": [[8.46, 3.3, 5.22], [2.7, 4.97, 7.26], [7.23, 0.22, 4.73], [9.76, 5.64, 3.68], [3.0, 0.91, 8.48], [8.91, 8.63, 9.75], [0.14, 2.21, 7.61], [1.92, 7.28, 5.55], [2.53, 5.23, 10.47], [7.82, 2.92, 1.05], [7.02, 0.79, 7.91], [1.51, 10.38, 1.95], [3.04, 2.38, 2.74], [1.07, 7.15, 2.37], [1.1, 3.73, 4.92], [7.75, 7.11, 1.69], [6.72, 5.56, 4.39], [3.42, 5.57, 3.96], [9.4, 9.04, 3.68], [4.88, 1.81, 0.5], [5.02, 3.57, 8.76], [4.41, 7.55, 1.34]], "O": [[8.75, 5.23, 5.47], [0.6, 5.68, 4.99], [0.48, 8.87, 5.5], [5.83, 9.4, 0.55], [1.16, 3.8, 6.8], [3.46, 4.85, 8.94], [2.87, 9.7, 8.59], [5.49, 9.89, 5.05], [3.75, 7.98, 10.3], [6.46, 6.99, 5.44], [6.88, 5.06, 7.99], [9.03, 7.46, 6.99], [6.64, 3.81, 5.12], [2.48, 10.32, 3.58], [2.57, 3.9, 3.81], [5.81, 3.91, 10.37], [9.16, 2.97, 6.9], [0.18, 5.56, 1.99], [4.25, 1.88, 9.41], [10.2, 7.49, 3.4], [5.52, 10.34, 8.25], [1.42, 6.58, 7.3], [3.54, 5.81, 1.29], [8.89, 10.1, 0.14], [1.04, 1.78, 4.71], [3.87, 0.66, 1.62], [1.57, 1.97, 8.83], [1.35, 1.84, 2.01], [8.55, 9.65, 5.19], [2.36, 7.03, 3.66], [3.33, 5.88, 5.78], [10.06, 3.67, 3.94], [1.05, 4.01, 10.62], [2.9, 8.86, 5.8], [7.29, 7.91, 9.07], [6.8, 3.6, 2.33], [8.35, 10.23, 8.01], [10.45, 10.4, 2.93], [1.62, 8.57, 1.35], [8.53, 1.63, 4.33], [6.08, 6.64, 1.02], [6.74, 1.46, 0.48], [3.98, 3.21, 1.4], [10.55, 8.74, 8.84], [9.77, 5.19, 8.61], [6.58, 1.29, 6.13], [4.6, 8.38, 2.87], [0.33, 0.46, 6.9], [1.23, 0.07, 0.12], [6.75, 2.48, 8.47], [5.1, 7.79, 7.64], [7.94, 8.77, 2.49], [4.26, 3.5, 7.02], [3.38, 0.72, 6.59], [9.71, 2.28, 9.21], [5.12, 5.38, 3.42], [8.01, 5.89, 3.04], [8.53, 4.3, 0.01], [9.46, 2.06, 1.38], [9.08, 7.15, 0.35], [6.5, 0.36, 3.0], [4.25, 1.71, 4.05], [1.28, 6.63, 10.2]], "Sn": [[5.14, 2.56, 5.57], [4.55, 10.28, 3.26], [8.28, 3.76, 8.66], [0.5, 2.0, 10.62], [1.73, 10.58, 5.45], [5.43, 8.68, 9.43], [1.7, 8.7, 9.91], [7.37, 10.36, 1.31], [10.25, 5.83, 6.79], [9.77, 9.41, 6.93], [10.22, 5.49, 0.02], [5.38, 4.72, 1.49], [7.03, 6.89, 7.28], [4.48, 9.49, 6.69], [10.22, 1.75, 3.23]]}}, "density": {"method": "The volume that VASP's r²SCAN+rVV10 gave after the learned potential's quench.", "known_error": "It was 4% from the measured density (root mean square) in 45 oxide glasses and dense films.", "g_per_cm3": 5.97}, "thermal_conductivity": {"method": "Calculated by the harmonic theory of Allen and Feldman, in r²SCAN+rVV10 without spin, by our plane-wave PAW DFT code. That relaxed the cell's atoms again at its volume, to 0.003 eV/Å, and found its force constants by perturbation theory, at 500 eV and Γ. They were interpolated to 4×4×4 wavevectors, with the long-ranged forces of the Born charges. A mode's diffusivity sums its couplings to the others by the heat flux, and we gave that sum's delta function a Gaussian's standard deviation of 1.1 meV, which is four spacings of the lower half of the modes. The modes have Bose–Einstein statistics, and the structure is frozen at every temperature. Anharmonicity, the long free paths of sound waves, any electrons' heat and a film's interfaces are left out.", "known_error": "It usually reads low, and it failed its check on films. For about 55 bulk oxide glasses at room temperature, it gave a median 0.8 of the measured value, and 0.65 to 1.1 for eight in ten. About a quarter of those were measured as diffusivities, which we multiplied by our own heat capacities. For 19 oxide and nitride films the median was 0.8 too, but that range was 0.5 to 1.6, and it predicted the changes between one laboratory's films no better than assuming none. In–Zn and In–Ga–Zn oxides read 0.45 to 0.75, and no oxide of Hf or Zr could be checked. Other temperatures are nearly unchecked, and the cold values can be much lower still, as Si₃N₄'s was at 100 K.", "at_300_k_w_per_m_k": 0.846, "along_x_y_and_z_at_300_k_w_per_m_k": [0.801, 0.86, 0.876], "by_temperature_w_per_m_k": {"100 K": 0.459, "150 K": 0.615, "200 K": 0.721, "250 K": 0.794, "300 K": 0.846, "400 K": 0.91, "500 K": 0.945, "600 K": 0.966}}, "dielectric_response": {"method": "Perturbation theory in r²SCAN+rVV10 by our DFT code, on a shifted 2×2×2 mesh, with the ions' part from the harmonic modes at Γ. One soft mode can dominate that part in a cell.", "known_error": "These weren't themselves checked against measurements. In 356 oxide cells both constants were a median 2% above those of a method in VASP, whose static constant erred by about 25% against measured oxides. That one was 1.6 to 1.8 times too high for five of nine films with much La or Zr, and only 0.4 to 0.6 of the four highest measured constants, those of Nb₂O₅, SrTa₂O₆, LaLuO₃ and a bismuth borate.", "electronic_dielectric_constant": 3.96, "static_dielectric_constant": 14.4, "mean_born_charges_e": {"Ga": 3.07, "O": -2.03, "Sn": 4.02}}, "run_times": ["r²SCAN+rVV10 relaxation, perturbation theory with a field and Allen–Feldman sums in our DFT code (100 atoms): 656 s on 16 vCPUs (AMD EPYC)."]}